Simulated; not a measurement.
{"material": "amorphous Al₀.₆Hf₀.₄O₁.₂₄N₀.₃₁ on GaN", "family": "amorphous insulators on GaN and silicon carbide", "design": {"channel": "GaN", "host": "Al", "guest": "Hf", "share": 0.4, "nitrogen": 0.2}, "what": "one periodic stack of amorphous Al₀.₆Hf₀.₄O₁.₂₄N₀.₃₁ and GaN(0001), with two interfaces", "formula": "Al28Ga120Hf19H18N136O65", "method": "Quenched from the melt with the learned potential PET-MAD, and partly relaxed in r²SCAN with the channel's inner planes held. The barriers use this stack's line-up, HSE06 edges for the channel, and dielectric-dependent PBE0 edges for the vibrating glass. The channel is two mirrored halves, whose backs are capped with hydrogen and face each other across a gap.", "check_against_measurements": {"summary": "Barriers for holes were compared with 18 photoemission values from three groups, mostly of simple oxides on GaN. A change of insulator within one group's values was 0.63 eV off, against 1.03 eV for predicting no change, but among the metal oxides alone it was hardly better than predicting no change. Barriers for electrons failed the same check (1.6 eV off, no better than no change), and oxynitrides, the interface's own dipole and the other properties are unchecked.", "properties": {"barrier for holes": {"bar": "missed, with an error in a change of 0.63 eV, where 0.5 was allowed and predicting no change gives 1.03", "least_change_taken_as_resolved": "0.65 eV"}}, "failed": {"barrier for electrons": "an error in a change of 1.63 eV, against a bar of 0.50 and 1.60 for predicting no change"}}, "known_limit": "Against 12 measured cases on GaN and SiC, ten of this method's conduction edges were within about 0.8 eV, as often high as low. MgO's was about 3 eV too low, and that of an oxide of Al and Ti 1.5 eV too high. So a change in the barrier for electrons between insulators was no better than predicting none.", "caveats": ["By our own rule, a cell is partly crystallised if its cations' strongest Bragg peak is over half a perfect crystal's. Glassy ones have 0.15 to 0.4 of it, and some lie between.", "The hybrid's gaps of these glasses can miss those of real films by about 2 eV either way. Silica's is 9.9 eV against a measured 8.9 (Afanas'ev and Stesmans, 2000), and MgO's barriers on GaN are 2.3 eV for holes and 0.1 for electrons, against a measured 1.2 and 2.8 (Supardan and colleagues, 2019)."], "against_photoemission": "This very pair wasn't compared. In the check's Al₂O₃ on GaN, the insulator's conduction edge over the channel's valence edge is 0.13 eV above the median of 3 series of measurements (whose values span 0.8 eV), and the barrier for holes is within 0.1 eV of the median of 2 series of measurements (whose values span 0.8 eV). In the check's Al₀.₆₄Ti₀.₃₆O₁.₆₈ on GaN, the insulator's conduction edge over the channel's valence edge is 1.55 eV above one group's measured value, and the barrier for holes is 0.66 eV above one group's measured value. Nitrogen moves the valence edge, and this design may miss by another amount.", "quench_ps": 13.8, "partly_crystallised": false, "strongest_bragg_peak_of_the_cations": 0.249, "barriers_ev": {"electrons": 1.89, "holes": 0.458}, "r2scan_gap_at_one_k_point_ev": 1.553, "largest_force_left_ev_angstrom": 0.105, "structure_from_learned_potential": {"lattice_angstrom": [[9.567, 5.524, 0.0], [-9.567, 5.524, 0.0], [0.0, 0.0, 45.664]], "sites_fractional": [["Ga", 0.0043, 0.5009, 0.6156], ["Ga", 0.1612, 0.8308, 0.6151], ["Ga", 0.9998, 0.004, 0.6149], ["Ga", 0.1653, 0.334, 0.6065], ["Ga", 0.3331, 0.6733, 0.613], ["Ga", 0.3346, 0.1699, 0.617], ["Ga", 0.5015, 0.503, 0.6156], ["Ga", 0.6678, 0.8345, 0.6127], ["Ga", 0.4945, 0.9979, 0.6171], ["Ga", 0.6671, 0.3326, 0.6145], ["Ga", 0.8323, 0.6662, 0.6113], ["Ga", 0.8281, 0.167, 0.6141], ["N", 0.1631, 0.6679, 0.5993], ["N", 0.3268, 0.0, 0.6013], ["N", 0.1674, 0.1675, 0.6003], ["N", 0.3323, 0.5029, 0.6004], ["N", 0.5023, 0.8366, 0.6004], ["N", 0.5003, 0.335, 0.6009], ["N", 0.6662, 0.6676, 0.5991], ["N", 0.8347, 0.0036, 0.6001], ["N", 0.6612, 0.1628, 0.6002], ["N", 0.8352, 0.4985, 0.6003], ["N", 0.9993, 0.8377, 0.6006], ["N", 0.9973, 0.3326, 0.5999], ["Ga", 0.1655, 0.667, 0.5573], ["Ga", 0.3327, 0.9999, 0.5586], ["Ga", 0.1674, 0.1647, 0.5569], ["Ga", 0.3355, 0.5023, 0.5568], ["Ga", 0.5007, 0.835, 0.5576], ["Ga", 0.5001, 0.3333, 0.5583], ["Ga", 0.6663, 0.6666, 0.5569], ["Ga", 0.8338, 0.0006, 0.5575], ["Ga", 0.6649, 0.1654, 0.5578], ["Ga", 0.8334, 0.499, 0.5576], ["Ga", 0.0009, 0.8343, 0.5576], ["Ga", 0.9977, 0.3335, 0.5566], ["N", 0.0, 0.5, 0.5435], ["N", 0.1667, 0.8333, 0.5435], ["N", 0.0, 0.0, 0.5435], ["N", 0.1667, 0.3333, 0.5435], ["N", 0.3333, 0.6667, 0.5435], ["N", 0.3333, 0.1667, 0.5435], ["N", 0.5, 0.5, 0.5435], ["N", 0.6667, 0.8333, 0.5435], ["N", 0.5, 0.0, 0.5435], ["N", 0.6667, 0.3333, 0.5435], ["N", 0.8333, 0.6667, 0.5435], ["N", 0.8333, 0.1667, 0.5435], ["Ga", 0.0, 0.5, 0.5007], ["Ga", 0.1667, 0.8333, 0.5007], ["Ga", 0.0, 0.0, 0.5007], ["Ga", 0.1667, 0.3333, 0.5007], ["Ga", 0.3333, 0.6667, 0.5007], ["Ga", 0.3333, 0.1667, 0.5007], ["Ga", 0.5, 0.5, 0.5007], ["Ga", 0.6667, 0.8333, 0.5007], ["Ga", 0.5, 0.0, 0.5007], ["Ga", 0.6667, 0.3333, 0.5007], ["Ga", 0.8333, 0.6667, 0.5007], ["Ga", 0.8333, 0.1667, 0.5007], ["N", 0.1667, 0.6667, 0.4867], ["N", 0.3333, 1.0, 0.4867], ["N", 0.1667, 0.1667, 0.4867], ["N", 0.3333, 0.5, 0.4867], ["N", 0.5, 0.8333, 0.4867], ["N", 0.5, 0.3333, 0.4867], ["N", 0.6667, 0.6667, 0.4867], ["N", 0.8333, 1.0, 0.4867], ["N", 0.6667, 0.1667, 0.4867], ["N", 0.8333, 0.5, 0.4867], ["N", 0.0, 0.8333, 0.4867], ["N", 1.0, 0.3333, 0.4867], ["Ga", 0.1667, 0.6667, 0.4438], ["Ga", 0.3333, 1.0, 0.4438], ["Ga", 0.1667, 0.1667, 0.4438], ["Ga", 0.3333, 0.5, 0.4438], ["Ga", 0.5, 0.8333, 0.4438], ["Ga", 0.5, 0.3333, 0.4438], ["Ga", 0.6667, 0.6667, 0.4438], ["Ga", 0.8333, 1.0, 0.4438], ["Ga", 0.6667, 0.1667, 0.4438], ["Ga", 0.8333, 0.5, 0.4438], ["Ga", 0.0, 0.8333, 0.4438], ["Ga", 1.0, 0.3333, 0.4438], ["N", 0.0, 0.5, 0.4298], ["N", 0.1667, 0.8333, 0.4298], ["N", 0.0, 0.0, 0.4298], ["N", 0.1667, 0.3333, 0.4298], ["N", 0.3333, 0.6667, 0.4298], ["N", 0.3333, 0.1667, 0.4298], ["N", 0.5, 0.5, 0.4298], ["N", 0.6667, 0.8333, 0.4298], ["N", 0.5, 0.0, 0.4298], ["N", 0.6667, 0.3333, 0.4298], ["N", 0.8333, 0.6667, 0.4298], ["N", 0.8333, 0.1667, 0.4298], ["Ga", 0.0, 0.5, 0.3869], ["Ga", 0.1667, 0.8333, 0.3869], ["Ga", 0.0, 0.0, 0.3869], ["Ga", 0.1667, 0.3333, 0.3869], ["Ga", 0.3333, 0.6667, 0.3869], ["Ga", 0.3333, 0.1667, 0.3869], ["Ga", 0.5, 0.5, 0.3869], ["Ga", 0.6667, 0.8333, 0.3869], ["Ga", 0.5, 0.0, 0.3869], ["Ga", 0.6667, 0.3333, 0.3869], ["Ga", 0.8333, 0.6667, 0.3869], ["Ga", 0.8333, 0.1667, 0.3869], ["N", 0.1667, 0.6667, 0.3729], ["N", 0.3333, 1.0, 0.3729], ["N", 0.1667, 0.1667, 0.3729], ["N", 0.3333, 0.5, 0.3729], ["N", 0.5, 0.8333, 0.3729], ["N", 0.5, 0.3333, 0.3729], ["N", 0.6667, 0.6667, 0.3729], ["N", 0.8333, 1.0, 0.3729], ["N", 0.6667, 0.1667, 0.3729], ["N", 0.8333, 0.5, 0.3729], ["N", 0.0, 0.8333, 0.3729], ["N", 1.0, 0.3333, 0.3729], ["H", 0.3333, 1.0, 0.3506], ["H", 0.1667, 0.1667, 0.3506], ["H", 0.3333, 0.5, 0.3506], ["H", 0.5, 0.8333, 0.3506], ["H", 0.6667, 0.6667, 0.3506], ["H", 0.6667, 0.1667, 0.3506], ["H", 0.8333, 0.5, 0.3506], ["H", 0.0, 0.8333, 0.3506], ["H", 1.0, 0.3333, 0.3506], ["Ga", 0.0002, 0.499, 0.0025], ["Ga", 0.1662, 0.8315, 0.0002], ["Ga", 0.0018, 0.9981, 0.9984], ["Ga", 0.1761, 0.3354, 0.9984], ["Ga", 0.3295, 0.6621, 0.0005], ["Ga", 0.3358, 0.1636, 0.999], ["Ga", 0.5052, 0.496, 0.0007], ["Ga", 0.6661, 0.8364, 0.9995], ["Ga", 0.4984, 0.9939, 0.0009], ["Ga", 0.6665, 0.3302, 0.0012], ["Ga", 0.8321, 0.6672, 0.0003], ["Ga", 0.8373, 0.1686, 0.001], ["N", 0.1649, 0.6651, 0.0153], ["N", 0.3332, 0.9977, 0.0143], ["N", 0.1685, 0.1657, 0.0129], ["N", 0.3387, 0.4987, 0.0138], ["N", 0.4981, 0.8284, 0.0147], ["N", 0.5004, 0.3281, 0.0148], ["N", 0.6666, 0.6691, 0.0136], ["N", 0.8357, 0.0005, 0.0133], ["N", 0.6671, 0.1631, 0.0139], ["N", 0.8316, 0.4993, 0.014], ["N", 0.9993, 0.8323, 0.0141], ["N", 0.0073, 0.3339, 0.0137], ["Ga", 0.167, 0.6673, 0.0575], ["Ga", 0.3332, 0.9999, 0.0569], ["Ga", 0.1669, 0.1665, 0.0561], ["Ga", 0.334, 0.4997, 0.0567], ["Ga", 0.4999, 0.8325, 0.0571], ["Ga", 0.4995, 0.3323, 0.0572], ["Ga", 0.6665, 0.6673, 0.0567], ["Ga", 0.834, 0.9996, 0.0566], ["Ga", 0.6664, 0.1659, 0.057], ["Ga", 0.833, 0.5003, 0.0572], ["Ga", 0.0002, 0.8336, 0.0567], ["Ga", 0.0018, 0.3333, 0.0569], ["N", 0.0, 0.5, 0.0709], ["N", 0.1667, 0.8333, 0.0709], ["N", 0.0, 0.0, 0.0709], ["N", 0.1667, 0.3333, 0.0709], ["N", 0.3333, 0.6667, 0.0709], ["N", 0.3333, 0.1667, 0.0709], ["N", 0.5, 0.5, 0.0709], ["N", 0.6667, 0.8333, 0.0709], ["N", 0.5, 0.0, 0.0709], ["N", 0.6667, 0.3333, 0.0709], ["N", 0.8333, 0.6667, 0.0709], ["N", 0.8333, 0.1667, 0.0709], ["Ga", 0.0, 0.5, 0.1138], ["Ga", 0.1667, 0.8333, 0.1138], ["Ga", 0.0, 0.0, 0.1138], ["Ga", 0.1667, 0.3333, 0.1138], ["Ga", 0.3333, 0.6667, 0.1138], ["Ga", 0.3333, 0.1667, 0.1138], ["Ga", 0.5, 0.5, 0.1138], ["Ga", 0.6667, 0.8333, 0.1138], ["Ga", 0.5, 0.0, 0.1138], ["Ga", 0.6667, 0.3333, 0.1138], ["Ga", 0.8333, 0.6667, 0.1138], ["Ga", 0.8333, 0.1667, 0.1138], ["N", 0.1667, 0.6667, 0.1278], ["N", 0.3333, 1.0, 0.1278], ["N", 0.1667, 0.1667, 0.1278], ["N", 0.3333, 0.5, 0.1278], ["N", 0.5, 0.8333, 0.1278], ["N", 0.5, 0.3333, 0.1278], ["N", 0.6667, 0.6667, 0.1278], ["N", 0.8333, 1.0, 0.1278], ["N", 0.6667, 0.1667, 0.1278], ["N", 0.8333, 0.5, 0.1278], ["N", 0.0, 0.8333, 0.1278], ["N", 1.0, 0.3333, 0.1278], ["Ga", 0.1667, 0.6667, 0.1706], ["Ga", 0.3333, 1.0, 0.1706], ["Ga", 0.1667, 0.1667, 0.1706], ["Ga", 0.3333, 0.5, 0.1706], ["Ga", 0.5, 0.8333, 0.1706], ["Ga", 0.5, 0.3333, 0.1706], ["Ga", 0.6667, 0.6667, 0.1706], ["Ga", 0.8333, 1.0, 0.1706], ["Ga", 0.6667, 0.1667, 0.1706], ["Ga", 0.8333, 0.5, 0.1706], ["Ga", 0.0, 0.8333, 0.1706], ["Ga", 1.0, 0.3333, 0.1706], ["N", 0.0, 0.5, 0.1846], ["N", 0.1667, 0.8333, 0.1846], ["N", 0.0, 0.0, 0.1846], ["N", 0.1667, 0.3333, 0.1846], ["N", 0.3333, 0.6667, 0.1846], ["N", 0.3333, 0.1667, 0.1846], ["N", 0.5, 0.5, 0.1846], ["N", 0.6667, 0.8333, 0.1846], ["N", 0.5, 0.0, 0.1846], ["N", 0.6667, 0.3333, 0.1846], ["N", 0.8333, 0.6667, 0.1846], ["N", 0.8333, 0.1667, 0.1846], ["Ga", 0.0, 0.5, 0.2275], ["Ga", 0.1667, 0.8333, 0.2275], ["Ga", 0.0, 0.0, 0.2275], ["Ga", 0.1667, 0.3333, 0.2275], ["Ga", 0.3333, 0.6667, 0.2275], ["Ga", 0.3333, 0.1667, 0.2275], ["Ga", 0.5, 0.5, 0.2275], ["Ga", 0.6667, 0.8333, 0.2275], ["Ga", 0.5, 0.0, 0.2275], ["Ga", 0.6667, 0.3333, 0.2275], ["Ga", 0.8333, 0.6667, 0.2275], ["Ga", 0.8333, 0.1667, 0.2275], ["N", 0.1667, 0.6667, 0.2415], ["N", 0.3333, 1.0, 0.2415], ["N", 0.1667, 0.1667, 0.2415], ["N", 0.3333, 0.5, 0.2415], ["N", 0.5, 0.8333, 0.2415], ["N", 0.5, 0.3333, 0.2415], ["N", 0.6667, 0.6667, 0.2415], ["N", 0.8333, 1.0, 0.2415], ["N", 0.6667, 0.1667, 0.2415], ["N", 0.8333, 0.5, 0.2415], ["N", 0.0, 0.8333, 0.2415], ["N", 1.0, 0.3333, 0.2415], ["H", 0.3333, 1.0, 0.2639], ["H", 0.1667, 0.1667, 0.2639], ["H", 0.3333, 0.5, 0.2639], ["H", 0.5, 0.8333, 0.2639], ["H", 0.6667, 0.6667, 0.2639], ["H", 0.6667, 0.1667, 0.2639], ["H", 0.8333, 0.5, 0.2639], ["H", 0.0, 0.8333, 0.2639], ["H", 1.0, 0.3333, 0.2639], ["O", 0.5582, 0.4265, 0.9096], ["O", 0.0057, 0.8872, 0.709], ["O", 0.0794, 0.2657, 0.7554], ["O", 0.3137, 0.6979, 0.6516], ["Al", 0.9595, 0.6318, 0.6689], ["O", 0.7095, 0.0669, 0.9095], ["N", 0.0104, 0.9228, 0.8474], ["O", 0.5703, 0.5152, 0.756], ["Al", 0.2712, 0.9795, 0.7433], ["O", 0.4057, 0.2825, 0.7945], ["N", 0.0032, 0.9979, 0.9565], ["O", 0.3992, 0.1569, 0.7493], ["O", 0.0742, 0.6563, 0.9109], ["Hf", 0.6564, 0.6164, 0.9298], ["Al", 0.1426, 0.6468, 0.9458], ["Hf", 0.1888, 0.9535, 0.8651], ["Hf", 0.7006, 0.4839, 0.7221], ["Al", 0.6818, 0.6759, 0.6665], ["Al", 0.4595, 0.5789, 0.771], ["Al", 0.7167, 0.4754, 0.8442], ["Hf", 0.2383, 0.2252, 0.7617], ["O", 0.8271, 0.3706, 0.9077], ["Al", 0.3002, 0.8471, 0.6743], ["O", 0.3258, 0.1523, 0.853], ["Hf", 0.1506, 0.0527, 0.688], ["O", 0.7359, 0.104, 0.7555], ["O", 0.834, 0.1639, 0.6548], ["N", 0.938, 0.3382, 0.7937], ["Hf", 0.342, 0.9848, 0.9346], ["N", 0.1696, 0.9753, 0.9091], ["Hf", 0.5105, 0.1656, 0.6799], ["O", 0.4622, 0.7252, 0.7545], ["O", 0.6587, 0.8647, 0.9586], ["Al", 0.1911, 0.569, 0.6746], ["O", 0.0899, 0.2979, 0.8529], ["Al", 0.5571, 0.8695, 0.849], ["O", 0.6827, 0.6189, 0.8525], ["O", 0.139, 0.0079, 0.765], ["O", 0.4924, 0.6478, 0.926], ["Al", 0.8433, 0.3331, 0.6769], ["O", 0.521, 0.0118, 0.8592], ["O", 0.8494, 0.6468, 0.7464], ["Al", 0.6063, 0.0962, 0.8259], ["O", 0.7121, 0.6722, 0.704], ["O", 0.9899, 0.4932, 0.9608], ["Al", 0.7735, 0.2675, 0.7746], ["O", 0.4169, 0.4127, 0.848], ["N", 0.2058, 0.498, 0.903], ["N", 0.4338, 0.6902, 0.8556], ["O", 0.7124, 0.8431, 0.6531], ["O", 0.6091, 0.1884, 0.7959], ["O", 0.382, 0.8322, 0.9121], ["O", 0.1435, 0.1716, 0.8079], ["Hf", 0.2807, 0.6837, 0.8806], ["Hf", 0.0508, 0.6473, 0.8211], ["N", 0.5121, 0.5344, 0.6556], ["Al", 0.5294, 0.2643, 0.7744], ["O", 0.8955, 0.5336, 0.8543], ["O", 0.522, 0.3501, 0.7019], ["O", 0.8314, 0.6646, 0.6523], ["Al", 0.524, 0.3087, 0.9412], ["Al", 0.5113, 0.5945, 0.8398], ["O", 0.8495, 0.1952, 0.96], ["N", 0.1564, 0.8173, 0.9586], ["N", 0.3534, 0.1631, 0.957], ["O", 0.2836, 0.2826, 0.8988], ["Al", 0.3076, 0.514, 0.936], ["Hf", 0.746, 0.6315, 0.7834], ["O", 0.8057, 0.9956, 0.7058], ["O", 0.4756, 0.956, 0.9608], ["Al", 0.443, 0.3118, 0.8784], ["O", 0.0187, 0.1761, 0.9118], ["Al", 0.309, 0.2624, 0.826], ["N", 0.4551, 0.9921, 0.6569], ["Al", 0.9154, 0.547, 0.8934], ["Al", 0.1163, 0.3453, 0.7192], ["O", 0.1725, 0.5156, 0.7405], ["Al", 0.8353, 0.0111, 0.6682], ["Hf", 0.0035, 0.9606, 0.8013], ["O", 0.8512, 0.5018, 0.6958], ["O", 0.6796, 0.3077, 0.6543], ["Hf", 0.9973, 0.8226, 0.9343], ["O", 0.5426, 0.4724, 0.9617], ["O", 0.8412, 0.6553, 0.902], ["O", 0.7217, 0.8988, 0.8588], ["O", 0.6054, 0.3209, 0.8627], ["N", 0.1853, 0.7695, 0.8526], ["N", 0.2134, 0.225, 0.7139], ["O", 0.8227, 0.6803, 0.9593], ["Al", 0.4773, 0.8012, 0.9431], ["O", 0.1271, 0.7994, 0.6575], ["O", 0.0011, 0.0321, 0.656], ["Hf", 0.1796, 0.1606, 0.9347], ["O", 0.6795, 0.3248, 0.9594], ["O", 0.9497, 0.7451, 0.8018], ["O", 0.2222, 0.4364, 0.6862], ["O", 0.9427, 0.2944, 0.7068], ["O", 0.2514, 0.7113, 0.7015], ["O", 0.7922, 0.8294, 0.7611], ["Hf", 0.9393, 0.2082, 0.8242], ["Al", 0.7916, 0.1367, 0.7182], ["N", 0.3055, 0.6509, 0.9596], ["O", 0.2968, 0.4387, 0.7812], ["Hf", 0.8257, 0.8115, 0.8694], ["O", 0.6849, 0.1945, 0.7014], ["O", 0.8131, 0.8508, 0.9128], ["N", 0.3275, 0.1926, 0.6581], ["O", 0.296, 0.9914, 0.7022], ["O", 0.1582, 0.5918, 0.7981], ["O", 0.7682, 0.1929, 0.8456], ["Hf", 0.6845, 0.9219, 0.7769], ["Al", 0.8496, 0.7949, 0.7268], ["O", 0.5757, 0.9331, 0.8116], ["Hf", 0.838, 0.0319, 0.9332], ["Al", 0.1243, 0.4379, 0.7765], ["Al", 0.8403, 0.3419, 0.9458], ["O", 0.6944, 0.3478, 0.7538], ["O", 0.7136, 0.4693, 0.8066], ["Hf", 0.3734, 0.37, 0.681], ["Hf", 0.6609, 0.183, 0.8859], ["Al", 0.1438, 0.3229, 0.8887], ["O", 0.4977, 0.166, 0.9113], ["Al", 0.2928, 0.7024, 0.7401], ["N", 0.0091, 0.4968, 0.6573], ["N", 0.8544, 0.0138, 0.803], ["O", 0.5769, 0.656, 0.8024], ["O", 0.2775, 0.8379, 0.7551], ["O", 0.2245, 0.349, 0.9572]]}, "structure_after_r2scan": {"lattice_angstrom": [[9.567, 5.524, 0.0], [-9.567, 5.524, 0.0], [0.0, 0.0, 45.664]], "sites_fractional": [["Ga", 0.0051, 0.5013, 0.6158], ["Ga", 0.1627, 0.8314, 0.6155], ["Ga", 0.0011, 0.004, 0.615], ["Ga", 0.1658, 0.3336, 0.607], ["Ga", 0.3339, 0.6731, 0.6136], ["Ga", 0.3353, 0.1701, 0.6173], ["Ga", 0.502, 0.5025, 0.6156], ["Ga", 0.6688, 0.8343, 0.613], ["Ga", 0.4951, 0.9985, 0.6176], ["Ga", 0.6681, 0.3324, 0.6149], ["Ga", 0.8333, 0.6661, 0.6116], ["Ga", 0.829, 0.1667, 0.6142], ["N", 0.1645, 0.6687, 0.5995], ["N", 0.3277, 0.0, 0.6014], ["N", 0.168, 0.1674, 0.6002], ["N", 0.3327, 0.503, 0.6005], ["N", 0.5031, 0.8366, 0.6007], ["N", 0.5015, 0.3347, 0.601], ["N", 0.6676, 0.6678, 0.5991], ["N", 0.8357, 0.0033, 0.6001], ["N", 0.6623, 0.1629, 0.6004], ["N", 0.836, 0.4987, 0.6004], ["N", 0.0005, 0.8375, 0.6008], ["N", 0.9979, 0.3328, 0.6001], ["Ga", 0.1658, 0.6672, 0.5576], ["Ga", 0.3327, 1.0, 0.5587], ["Ga", 0.1675, 0.1648, 0.5571], ["Ga", 0.3353, 0.5023, 0.5571], ["Ga", 0.5008, 0.8351, 0.558], ["Ga", 0.5003, 0.3331, 0.5584], ["Ga", 0.6666, 0.6667, 0.5571], ["Ga", 0.8338, 0.0006, 0.5576], ["Ga", 0.6649, 0.1654, 0.5581], ["Ga", 0.8333, 0.4989, 0.5578], ["Ga", 0.0011, 0.8343, 0.5578], ["Ga", 0.9979, 0.3335, 0.5569], ["N", 0.0, 0.5, 0.5435], ["N", 0.1667, 0.8333, 0.5435], ["N", 0.0, 0.0, 0.5435], ["N", 0.1667, 0.3333, 0.5435], ["N", 0.3333, 0.6667, 0.5435], ["N", 0.3333, 0.1667, 0.5435], ["N", 0.5, 0.5, 0.5435], ["N", 0.6667, 0.8333, 0.5435], ["N", 0.5, 0.0, 0.5435], ["N", 0.6667, 0.3333, 0.5435], ["N", 0.8333, 0.6667, 0.5435], ["N", 0.8333, 0.1667, 0.5435], ["Ga", 0.0, 0.5, 0.5007], ["Ga", 0.1667, 0.8333, 0.5007], ["Ga", 0.0, 0.0, 0.5007], ["Ga", 0.1667, 0.3333, 0.5007], ["Ga", 0.3333, 0.6667, 0.5007], ["Ga", 0.3333, 0.1667, 0.5007], ["Ga", 0.5, 0.5, 0.5007], ["Ga", 0.6667, 0.8333, 0.5007], ["Ga", 0.5, 0.0, 0.5007], ["Ga", 0.6667, 0.3333, 0.5007], ["Ga", 0.8333, 0.6667, 0.5007], ["Ga", 0.8333, 0.1667, 0.5007], ["N", 0.1667, 0.6667, 0.4867], ["N", 0.3333, 1.0, 0.4867], ["N", 0.1667, 0.1667, 0.4867], ["N", 0.3333, 0.5, 0.4867], ["N", 0.5, 0.8333, 0.4867], ["N", 0.5, 0.3333, 0.4867], ["N", 0.6667, 0.6667, 0.4867], ["N", 0.8333, 1.0, 0.4867], ["N", 0.6667, 0.1667, 0.4867], ["N", 0.8333, 0.5, 0.4867], ["N", 0.0, 0.8333, 0.4867], ["N", 1.0, 0.3333, 0.4867], ["Ga", 0.1667, 0.6667, 0.4438], ["Ga", 0.3333, 1.0, 0.4438], ["Ga", 0.1667, 0.1667, 0.4438], ["Ga", 0.3333, 0.5, 0.4438], ["Ga", 0.5, 0.8333, 0.4438], ["Ga", 0.5, 0.3333, 0.4438], ["Ga", 0.6667, 0.6667, 0.4438], ["Ga", 0.8333, 1.0, 0.4438], ["Ga", 0.6667, 0.1667, 0.4438], ["Ga", 0.8333, 0.5, 0.4438], ["Ga", 0.0, 0.8333, 0.4438], ["Ga", 1.0, 0.3333, 0.4438], ["N", 0.0, 0.5, 0.4298], ["N", 0.1667, 0.8333, 0.4298], ["N", 0.0, 0.0, 0.4298], ["N", 0.1667, 0.3333, 0.4298], ["N", 0.3333, 0.6667, 0.4298], ["N", 0.3333, 0.1667, 0.4298], ["N", 0.5, 0.5, 0.4298], ["N", 0.6667, 0.8333, 0.4298], ["N", 0.5, 0.0, 0.4298], ["N", 0.6667, 0.3333, 0.4298], ["N", 0.8333, 0.6667, 0.4298], ["N", 0.8333, 0.1667, 0.4298], ["Ga", 0.0, 0.5, 0.3869], ["Ga", 0.1667, 0.8333, 0.3869], ["Ga", 0.0, 0.0, 0.3869], ["Ga", 0.1667, 0.3333, 0.3869], ["Ga", 0.3333, 0.6667, 0.3869], ["Ga", 0.3333, 0.1667, 0.3869], ["Ga", 0.5, 0.5, 0.3869], ["Ga", 0.6667, 0.8333, 0.3869], ["Ga", 0.5, 0.0, 0.3869], ["Ga", 0.6667, 0.3333, 0.3869], ["Ga", 0.8333, 0.6667, 0.3869], ["Ga", 0.8333, 0.1667, 0.3869], ["N", 0.1667, 0.6667, 0.3729], ["N", 0.3333, 1.0, 0.3729], ["N", 0.1667, 0.1667, 0.3729], ["N", 0.3333, 0.5, 0.3729], ["N", 0.5, 0.8333, 0.3729], ["N", 0.5, 0.3333, 0.3729], ["N", 0.6667, 0.6667, 0.3729], ["N", 0.8333, 1.0, 0.3729], ["N", 0.6667, 0.1667, 0.3729], ["N", 0.8333, 0.5, 0.3729], ["N", 0.0, 0.8333, 0.3729], ["N", 1.0, 0.3333, 0.3729], ["H", 0.3333, 1.0, 0.3506], ["H", 0.1667, 0.1667, 0.3506], ["H", 0.3333, 0.5, 0.3506], ["H", 0.5, 0.8333, 0.3506], ["H", 0.6667, 0.6667, 0.3506], ["H", 0.6667, 0.1667, 0.3506], ["H", 0.8333, 0.5, 0.3506], ["H", 0.0, 0.8333, 0.3506], ["H", 1.0, 0.3333, 0.3506], ["Ga", 0.0, 0.4999, 0.0023], ["Ga", 0.1656, 0.832, 0.9998], ["Ga", 0.0012, 0.9989, 0.998], ["Ga", 0.1758, 0.3367, 0.9985], ["Ga", 0.3285, 0.6629, 0.0006], ["Ga", 0.3354, 0.1648, 0.999], ["Ga", 0.5049, 0.4968, 0.0009], ["Ga", 0.6654, 0.8369, 0.9996], ["Ga", 0.4979, 0.9947, 0.001], ["Ga", 0.6662, 0.3315, 0.0011], ["Ga", 0.8321, 0.6685, 0.0002], ["Ga", 0.8368, 0.1694, 0.001], ["N", 0.1642, 0.6656, 0.0154], ["N", 0.3329, 0.9985, 0.0143], ["N", 0.1683, 0.167, 0.013], ["N", 0.3387, 0.4999, 0.014], ["N", 0.4978, 0.8293, 0.0149], ["N", 0.5007, 0.3293, 0.015], ["N", 0.6667, 0.6701, 0.0137], ["N", 0.8349, 0.0013, 0.0133], ["N", 0.6669, 0.1643, 0.014], ["N", 0.8317, 0.5003, 0.0141], ["N", 0.9991, 0.8334, 0.0141], ["N", 0.0068, 0.3348, 0.0138], ["Ga", 0.1668, 0.6674, 0.0574], ["Ga", 0.333, 0.9999, 0.0567], ["Ga", 0.1668, 0.1667, 0.056], ["Ga", 0.3339, 0.4998, 0.0567], ["Ga", 0.4998, 0.8326, 0.0571], ["Ga", 0.4995, 0.3322, 0.0572], ["Ga", 0.6666, 0.6675, 0.0566], ["Ga", 0.8339, 0.9998, 0.0564], ["Ga", 0.6663, 0.166, 0.0569], ["Ga", 0.8329, 0.5006, 0.057], ["Ga", 0.0002, 0.8338, 0.0565], ["Ga", 0.0018, 0.3335, 0.0568], ["N", 0.0, 0.5, 0.0709], ["N", 0.1667, 0.8333, 0.0709], ["N", 0.0, 0.0, 0.0709], ["N", 0.1667, 0.3333, 0.0709], ["N", 0.3333, 0.6667, 0.0709], ["N", 0.3333, 0.1667, 0.0709], ["N", 0.5, 0.5, 0.0709], ["N", 0.6667, 0.8333, 0.0709], ["N", 0.5, 0.0, 0.0709], ["N", 0.6667, 0.3333, 0.0709], ["N", 0.8333, 0.6667, 0.0709], ["N", 0.8333, 0.1667, 0.0709], ["Ga", 0.0, 0.5, 0.1138], ["Ga", 0.1667, 0.8333, 0.1138], ["Ga", 0.0, 0.0, 0.1138], ["Ga", 0.1667, 0.3333, 0.1138], ["Ga", 0.3333, 0.6667, 0.1138], ["Ga", 0.3333, 0.1667, 0.1138], ["Ga", 0.5, 0.5, 0.1138], ["Ga", 0.6667, 0.8333, 0.1138], ["Ga", 0.5, 0.0, 0.1138], ["Ga", 0.6667, 0.3333, 0.1138], ["Ga", 0.8333, 0.6667, 0.1138], ["Ga", 0.8333, 0.1667, 0.1138], ["N", 0.1667, 0.6667, 0.1278], ["N", 0.3333, 1.0, 0.1278], ["N", 0.1667, 0.1667, 0.1278], ["N", 0.3333, 0.5, 0.1278], ["N", 0.5, 0.8333, 0.1278], ["N", 0.5, 0.3333, 0.1278], ["N", 0.6667, 0.6667, 0.1278], ["N", 0.8333, 1.0, 0.1278], ["N", 0.6667, 0.1667, 0.1278], ["N", 0.8333, 0.5, 0.1278], ["N", 0.0, 0.8333, 0.1278], ["N", 1.0, 0.3333, 0.1278], ["Ga", 0.1667, 0.6667, 0.1706], ["Ga", 0.3333, 1.0, 0.1706], ["Ga", 0.1667, 0.1667, 0.1706], ["Ga", 0.3333, 0.5, 0.1706], ["Ga", 0.5, 0.8333, 0.1706], ["Ga", 0.5, 0.3333, 0.1706], ["Ga", 0.6667, 0.6667, 0.1706], ["Ga", 0.8333, 1.0, 0.1706], ["Ga", 0.6667, 0.1667, 0.1706], ["Ga", 0.8333, 0.5, 0.1706], ["Ga", 0.0, 0.8333, 0.1706], ["Ga", 1.0, 0.3333, 0.1706], ["N", 0.0, 0.5, 0.1846], ["N", 0.1667, 0.8333, 0.1846], ["N", 0.0, 0.0, 0.1846], ["N", 0.1667, 0.3333, 0.1846], ["N", 0.3333, 0.6667, 0.1846], ["N", 0.3333, 0.1667, 0.1846], ["N", 0.5, 0.5, 0.1846], ["N", 0.6667, 0.8333, 0.1846], ["N", 0.5, 0.0, 0.1846], ["N", 0.6667, 0.3333, 0.1846], ["N", 0.8333, 0.6667, 0.1846], ["N", 0.8333, 0.1667, 0.1846], ["Ga", 0.0, 0.5, 0.2275], ["Ga", 0.1667, 0.8333, 0.2275], ["Ga", 0.0, 0.0, 0.2275], ["Ga", 0.1667, 0.3333, 0.2275], ["Ga", 0.3333, 0.6667, 0.2275], ["Ga", 0.3333, 0.1667, 0.2275], ["Ga", 0.5, 0.5, 0.2275], ["Ga", 0.6667, 0.8333, 0.2275], ["Ga", 0.5, 0.0, 0.2275], ["Ga", 0.6667, 0.3333, 0.2275], ["Ga", 0.8333, 0.6667, 0.2275], ["Ga", 0.8333, 0.1667, 0.2275], ["N", 0.1667, 0.6667, 0.2415], ["N", 0.3333, 1.0, 0.2415], ["N", 0.1667, 0.1667, 0.2415], ["N", 0.3333, 0.5, 0.2415], ["N", 0.5, 0.8333, 0.2415], ["N", 0.5, 0.3333, 0.2415], ["N", 0.6667, 0.6667, 0.2415], ["N", 0.8333, 1.0, 0.2415], ["N", 0.6667, 0.1667, 0.2415], ["N", 0.8333, 0.5, 0.2415], ["N", 0.0, 0.8333, 0.2415], ["N", 1.0, 0.3333, 0.2415], ["H", 0.3333, 1.0, 0.2639], ["H", 0.1667, 0.1667, 0.2639], ["H", 0.3333, 0.5, 0.2639], ["H", 0.5, 0.8333, 0.2639], ["H", 0.6667, 0.6667, 0.2639], ["H", 0.6667, 0.1667, 0.2639], ["H", 0.8333, 0.5, 0.2639], ["H", 0.0, 0.8333, 0.2639], ["H", 1.0, 0.3333, 0.2639], ["O", 0.5548, 0.4286, 0.9101], ["O", 0.0012, 0.8852, 0.7087], ["O", 0.0822, 0.2669, 0.7557], ["O", 0.3133, 0.6985, 0.6521], ["Al", 0.9613, 0.633, 0.6696], ["O", 0.7065, 0.0694, 0.9098], ["N", 0.0098, 0.9251, 0.8488], ["O", 0.5612, 0.503, 0.7574], ["Al", 0.2858, 0.9932, 0.7452], ["O", 0.3974, 0.2815, 0.7969], ["N", 0.0011, 0.9999, 0.9563], ["O", 0.4082, 0.1724, 0.7515], ["O", 0.0608, 0.6611, 0.9118], ["Hf", 0.6538, 0.6195, 0.9302], ["Al", 0.1397, 0.6448, 0.9449], ["Hf", 0.1895, 0.9597, 0.8659], ["Hf", 0.7027, 0.4824, 0.7226], ["Al", 0.6818, 0.6741, 0.6666], ["Al", 0.4542, 0.5766, 0.7714], ["Al", 0.7083, 0.4751, 0.8432], ["Hf", 0.2411, 0.2276, 0.763], ["O", 0.8252, 0.3723, 0.9076], ["Al", 0.3023, 0.8474, 0.6747], ["O", 0.3205, 0.1605, 0.8545], ["Hf", 0.1516, 0.0513, 0.6888], ["O", 0.7296, 0.0982, 0.7555], ["O", 0.8359, 0.1629, 0.6547], ["N", 0.9324, 0.3259, 0.794], ["Hf", 0.3409, 0.9864, 0.935], ["N", 0.1692, 0.9794, 0.9098], ["Hf", 0.5124, 0.1667, 0.6809], ["O", 0.4565, 0.7215, 0.7545], ["O", 0.6553, 0.8622, 0.9588], ["Al", 0.1915, 0.57, 0.6756], ["O", 0.0877, 0.3028, 0.8536], ["Al", 0.5555, 0.8752, 0.8498], ["O", 0.6818, 0.6233, 0.851], ["O", 0.1453, 0.0116, 0.7664], ["O", 0.4885, 0.6485, 0.9258], ["Al", 0.845, 0.3323, 0.6774], ["O", 0.5144, 0.0149, 0.8595], ["O", 0.8456, 0.6494, 0.7468], ["Al", 0.6003, 0.0986, 0.8261], ["O", 0.7083, 0.6678, 0.704], ["O", 0.9881, 0.4926, 0.9608], ["Al", 0.7685, 0.2614, 0.7747], ["O", 0.4144, 0.4205, 0.8488], ["N", 0.1967, 0.5034, 0.9045], ["N", 0.4326, 0.6943, 0.856], ["O", 0.7148, 0.8424, 0.6531], ["O", 0.6077, 0.1937, 0.7963], ["O", 0.381, 0.8349, 0.9123], ["O", 0.1356, 0.1743, 0.8094], ["Hf", 0.2809, 0.6876, 0.8807], ["Hf", 0.0483, 0.6535, 0.8223], ["N", 0.5126, 0.5327, 0.6555], ["Al", 0.5409, 0.2939, 0.7776], ["O", 0.8878, 0.5338, 0.8536], ["O", 0.5247, 0.3513, 0.7018], ["O", 0.8324, 0.6634, 0.6525], ["Al", 0.5231, 0.3103, 0.9412], ["Al", 0.5104, 0.6, 0.8394], ["O", 0.8471, 0.1956, 0.9602], ["N", 0.1552, 0.8172, 0.9585], ["N", 0.3523, 0.1653, 0.9573], ["O", 0.2811, 0.2922, 0.8997], ["Al", 0.305, 0.5153, 0.9362], ["Hf", 0.743, 0.6377, 0.7834], ["O", 0.8068, 0.9945, 0.7057], ["O", 0.4739, 0.9567, 0.9612], ["Al", 0.4401, 0.3194, 0.8788], ["O", 0.0152, 0.1777, 0.9119], ["Al", 0.301, 0.2698, 0.8276], ["N", 0.455, 0.9937, 0.6573], ["Al", 0.907, 0.5471, 0.8928], ["Al", 0.1181, 0.3442, 0.7196], ["O", 0.1694, 0.5162, 0.7413], ["Al", 0.8383, 0.0108, 0.6684], ["Hf", 0.0063, 0.964, 0.8027], ["O", 0.8534, 0.5018, 0.6963], ["O", 0.681, 0.3072, 0.6545], ["Hf", 0.995, 0.8185, 0.9334], ["O", 0.542, 0.4751, 0.962], ["O", 0.8313, 0.6537, 0.9014], ["O", 0.7189, 0.9023, 0.86], ["O", 0.601, 0.3243, 0.8631], ["N", 0.184, 0.7734, 0.8535], ["N", 0.2129, 0.2241, 0.714], ["O", 0.8223, 0.6827, 0.9595], ["Al", 0.4749, 0.8023, 0.9433], ["O", 0.1286, 0.8014, 0.658], ["O", 0.0037, 0.0322, 0.656], ["Hf", 0.1773, 0.1617, 0.9349], ["O", 0.6788, 0.3267, 0.9595], ["O", 0.9405, 0.7429, 0.8025], ["O", 0.2253, 0.4396, 0.6871], ["O", 0.9441, 0.2926, 0.707], ["O", 0.2503, 0.713, 0.7021], ["O", 0.7714, 0.8201, 0.7591], ["Hf", 0.9348, 0.2019, 0.8251], ["Al", 0.793, 0.1348, 0.7186], ["N", 0.3039, 0.6528, 0.9598], ["O", 0.2929, 0.4404, 0.7832], ["Hf", 0.8218, 0.8126, 0.8696], ["O", 0.6871, 0.1937, 0.7016], ["O", 0.8105, 0.8513, 0.9132], ["N", 0.3278, 0.1938, 0.6583], ["O", 0.3025, 0.9987, 0.7037], ["O", 0.1437, 0.5864, 0.7989], ["O", 0.763, 0.1905, 0.8459], ["Hf", 0.6752, 0.9164, 0.7773], ["Al", 0.8437, 0.7951, 0.7263], ["O", 0.5736, 0.9365, 0.8124], ["Hf", 0.8359, 0.0323, 0.933], ["Al", 0.1187, 0.4341, 0.7772], ["Al", 0.8386, 0.3422, 0.9457], ["O", 0.7018, 0.3533, 0.7542], ["O", 0.6877, 0.4611, 0.8055], ["Hf", 0.3752, 0.3713, 0.6814], ["Hf", 0.6583, 0.1855, 0.886], ["Al", 0.1388, 0.328, 0.8896], ["O", 0.4968, 0.1678, 0.9121], ["Al", 0.2896, 0.7031, 0.7409], ["N", 0.0101, 0.4975, 0.6576], ["N", 0.8498, 0.0038, 0.8029], ["O", 0.5733, 0.6627, 0.802], ["O", 0.2865, 0.8461, 0.7556], ["O", 0.2226, 0.3508, 0.9577]]}, "definitions": "The barrier for holes is the channel's valence edge less the insulator's, and that for electrons is the insulator's conduction edge less the channel's. By our own rule, the glass's valence edge passes over one filled level for every 20 anions, which in oxides usually puts it 0.2 to 0.7 eV under the highest, and with nitrogen can put it further. Its conduction edge passes over up to as many empty levels that are spread over fewer than ten atoms.", "run_times": ["r²SCAN and HSE06 on the channel's crystal (4 atoms): 11 s on 16 vCPUs (Intel Xeon).", "melt, quench and vibrations of the glass with PET-MAD, 6 runs (115 atoms): 997 to 3,422 s each on 4 vCPUs (AMD EPYC, Intel Xeon).", "r²SCAN relaxation of the glass in the DFT code, 6 runs (115 atoms): 173 to 514 s each on 16 vCPUs (AMD EPYC, Intel Xeon).", "levels of the glass in the DFT code, once with HSE06 and twice with dielectric-dependent PBE0, 6 runs (115 atoms): 279 to 672 s each on 16 vCPUs (AMD EPYC, Intel Xeon).", "melt and quench of the insulator on the channel with PET-MAD, 10 runs (296 atoms): 812 to 3,243 s each on 16 vCPUs (AMD EPYC, Intel Xeon).", "r²SCAN relaxation of the stack in the DFT code, 10 runs (386 atoms): 370 to 688 s each on 16 vCPUs (AMD EPYC, Intel Xeon)."]}